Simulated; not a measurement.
{"formula": "Ba4TeS3", "space_group": "Cmmm", "property": "band gap under pressure", "method": {"name": "r²SCAN+rVV10, from cells of slightly less and more volume with the shape and atoms relaxed, at 0 K", "program": "dft", "known_error": "In our tests of r²SCAN on nine mostly stiff crystals without moments, the gap's dE/d ln V was on average 1.0 eV from the measured one and its dE/dP 7 meV per GPa, though a soft crystal's error per GPa can be many times that."}, "notes": ["The slopes leave out spin–orbit coupling, which can change them.", "The remaining notes are on the crystal's structure and ground state.", "The gap in r²SCAN+rVV10 is typically 20 to 30% too narrow, by our tests.", "With spin–orbit coupling a gap in r²SCAN+rVV10 is usually too narrow, so it needn't be nearer the real one than the gap without."], "structure": {"cell": {"a": 9.276, "b": 13.112, "c": 4.629}, "sites": [["Ba", "4g", 0.2345, 0, 0], ["Ba", "4j", 0, 0.2426, 0.5], ["Te", "2c", 0.5, 0, 0.5], ["S", "2d", 0, 0, 0.5], ["S", "4e", 0.25, 0.25, 0]], "relaxed_in": "r²SCAN+rVV10", "starting_structure": "a calculated one from the Alexandria database"}, "values": {"gap_slope_with_pressure_meV_per_GPa": -52.2, "gap_slope_with_log_volume_eV": 2.19, "least_direct_gap_slope_with_log_volume_eV": 2.19, "hydrostatic_bulk_modulus_GPa": 41.9}, "ground_state": {"method": "r²SCAN+rVV10", "program": "dft", "energy_above_hull_meV_per_atom": 41, "band_gap_eV": 2.07, "band_gap_with_spin_orbit_eV": 1.93, "magnetic_order": "none"}, "notes_on_the_results": {"notes": ["With 2% less and more volume (steps of 0.02 in ln V), and the shape and atoms relaxed, the pressure changes by +0.88 and −0.80 GPa, which is a bulk modulus of 41.9 GPa. Each 1% of volume changes a by 0.33%, b by 0.34% and c by 0.33%.", "The r²SCAN+rVV10 gap changes by −45 meV when squeezed and by +42 meV when stretched, so dE/d ln V is 2.19 eV and dE/dP is −52.2 meV per GPa.", "The gap stays direct, so the least direct gap has nearly the same slope."]}, "run_times": {"this_property": ["r²SCAN+rVV10 relaxation in a fixed cell, 6 runs (8 atoms, 128 k-points): from 7 s to 10 s (both of those: 3 steps) on 16 vCPUs (AMD EPYC), summing to 48 s.", "r²SCAN+rVV10 single point with band energies, 3 runs (8 atoms, 32 k-points): from 10 s (bands at 31 k-points) to 12 s (bands at 42 k-points) on 4 vCPUs (AMD EPYC), summing to 32 s.", "Together these used 15 vCPU-minutes."]}}